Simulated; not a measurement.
{"formula": "K8Br5Cl3", "space_group": "R-3m", "property": "spin–orbit splittings at the band edges", "method": {"name": "r²SCAN with spin–orbit coupling", "program": "dft", "known_error": "In our tests on 11 semiconductors with no atom heavier than tellurium, r²SCAN's split-off energies were typically 5% under the measured ones (in Carrier and Wei, arXiv:cond-mat/0403409), while its gaps are usually too narrow, and its spin splittings have had only one test against measurement (Sakano et al., arXiv:1205.3005)."}, "notes": ["The bands, and so the gap, were made self-consistent with spin–orbit coupling, with no atom moved.", "The crystal has an inversion, which with time reversal keeps every level twofold, so no band's spins are split.", "The remaining notes are on the crystal's structure and ground state.", "The gap of a halide in r²SCAN+rVV10 is typically 25 to 35% too narrow, by our tests."], "caution": "Some of these results are doubtful; see the notes after them.", "values": {"r²SCAN_gap_without_the_coupling_eV": 5.26, "r²SCAN_gap_with_the_coupling_eV": 5.11, "valence_top_at": "Γ", "conduction_bottom_at": "Γ", "valence_spin_splitting_meV": 0, "valence_spin_splitting_coefficient_α_eV_Å": 0, "conduction_spin_splitting_meV": 0, "conduction_spin_splitting_coefficient_α_eV_Å": 0}, "structure": {"cell": {"a": 9.088, "c": 22.271}, "sites": [["K", "6c", 0, 0, 0.254], ["K", "18h", 0.1639, 0.8361, 0.5861], ["Br", "3a", 0, 0, 0], ["Br", "3b", 0, 0, 0.5], ["Br", "9d", 0.5, 0, 0.5], ["Cl", "9e", 0.5, 0, 0]], "relaxed_in": "r²SCAN+rVV10", "starting_structure": "a calculated one from the Alexandria database"}, "ground_state": {"method": "r²SCAN+rVV10", "program": "dft", "energy_above_hull_meV_per_atom": 4, "magnetic_order": "none"}, "notes_on_the_results": {"notes": ["Without the coupling, the valence edge at Γ has three levels within 87 meV. With it, the second pair of levels there lies 71 meV lower than the first, and the third 253 meV lower. The closest fit to one threefold level has a split-off energy of 205 meV. That doesn't count as a value, since without the coupling another level lies only 122 meV beyond them, and may be among those pairs.", "Without the coupling, the conduction edge isn't a threefold level that lies clear of the other bands, so it gets no split-off energy."]}, "run_times": {"this_property": ["r²SCAN single point, 2 runs (16 atoms): 5 s (16 k-points) and 10 s (4×4×4 k-mesh) on 4 vCPUs (AMD EPYC).", "r²SCAN single point with band energies (16 atoms, 16 k-points, bands at 35 k-points): 8 s on 16 vCPUs (Intel Xeon).", "r²SCAN single point with band energies (16 atoms, 16 k-points, bands at 3 k-points): 6 s on 4 vCPUs (Intel Xeon).", "r²SCAN+SOC single point with band energies (16 atoms, 16 k-points, with a search for the band edges over many further k-points): 9 s on 16 vCPUs (AMD EPYC).", "Together these used 5.9 vCPU-minutes."]}}